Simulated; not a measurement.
{"material": "amorphous SiO₂/largely crystalline HfO₂ with an oxide layer of 50% B and 50% Sr", "family": "dipole layers between amorphous silica and largely crystalline hafnia", "design": {"dopant": "B", "codopant": "Sr", "share": 50}, "added_cations_1e14_per_cm2": {"B": 3.63, "Sr": 3.63}, "method": "Learned potentials made this structure. NEP89 quenched the two films, and PET-MAD relaxed them, and then, with every mass set to 25 u, melted the middle of the stack at 5000 K, held it at 3200 K for 4.5 ps, cooled it to 1400 K in 9 ps and then to 100 K, and relaxed it. r²SCAN at 500 eV (PAW, Γ point, dipole correction) then relaxed it for up to 12 steps, towards 0.12 eV/Å. Atoms tagged 0 stayed where the potentials put them, and those tagged 2 moved as one body. The undoped stacks' and crystalline oxides' values were calculated beforehand in the DFT code, with the same PAW files. A threshold shift is the vacuum step of a blank, which is the same stack with a layer of HfO₂, less this stack's.", "check_against_measurements": "This method missed its check: for six elements, differences between mean shifts were 0.32 V off, where 0.25 was allowed and predicting no change gives 0.44. That supports a large change's direction, and not its size. The other quantities are unchecked. No measured shift was compared for B. Measured with Sr alone, in other stacks: the most negative of five caps of unknown dose (Kirsch et al., Applied Physics Letters, 2008), whose shifts were 0.25 to 0.6 V in size (Sivasubramani et al., VLSI Symposium 2007).", "limits": "There is no silicon channel, gate metal or fixed charge, and the layer was put at the interface by hand. The potentials have no explicit long-range electrostatics. PET-MAD's energies favour large dipoles more than r²SCAN's do, so it probably exaggerates differences between layers. The slab's free faces can set its gap. The melt's height is fixed by an assumed volume for each oxide, which the added thickness mostly repeats.", "note": "This is one small glass. Its step scatters from glass to glass by 0.6 to 1.2 V, depending on the layer, so only the mean of many is a prediction. A state's shares are as the DFT code divides it among the atoms, and another division would give other shares.", "zero_of_the_shifts": "The blank only adds HfO₂ to HfO₂, which should shift nothing, yet its vacuum step lies 0.26 ± 0.05 V from that of the stack with no layer, for an unknown cause. So the zero of these shifts is unsure by about that much, and those from the blank were mostly more negative than the measured ones.", "threshold_shift_of_all_cells_V": {"mean": -0.779, "standard_error": 0.09, "cells": 127, "mean_from_the_stack_with_no_layer": -0.516}, "r2SCAN": {"vacuum_step_hafnia_less_silica_eV": 0.541, "slab_gap_eV": 3.087, "highest_filled_state_shares": {"Si": 0.0, "O": 0.95, "Hf": 0.05, "B": 0.0, "Sr": 0.0}, "lowest_empty_state_shares": {"Si": 0.12, "O": 0.48, "Hf": 0.38, "B": 0.0, "Sr": 0.02}, "threshold_shift_V": -2.069, "largest_force_left_eV_per_angstrom": 0.104, "dopants": {"B": {"effective_coordination_number": 2.99, "oxygen_bond_angstrom": 1.379, "share_of_its_oxygens_on_Si": 0.17, "share_of_its_oxygens_on_Hf": 0.75}, "Sr": {"effective_coordination_number": 5.15, "oxygen_bond_angstrom": 2.539, "share_of_its_oxygens_on_Si": 0.39, "share_of_its_oxygens_on_Hf": 0.67}}, "Si_O_Si_bridges": 42, "oxygens_on_one_Si": 12, "O_O_bonds": 0}, "structure_from_the_learned_potentials": {"cell_angstrom": [10.5, 10.5, 29.0], "elements": "Si O O O O O O O O O Si O Si O O Si Si Si O O O O Si O O O O O Si O O Si O O O Si Si O O O O O O O O Si O Si O O Si Si Si O Si Si Si Si O O Si O O Si O O O Si O O Si O O O Hf Hf Hf O O Hf Hf O O O O Hf O O O Hf O O Hf O O O Hf O O Hf Hf Hf O Hf O O O O Hf O Hf O O O Hf Hf O O O O Hf O Hf O Hf O O O O Hf O O O O O O O Hf O O O O Hf Hf O O B O B O B Sr B O Sr O Sr O O Sr O O", "tags": "101111111000101100001001001001001111110001001000101111111000110011000111211211111111222211121212121221211221222221112122212122121222112111211222111111111111111111", "positions_angstrom": [[8.565, 6.608, 11.233], [1.604, 3.578, 8.652], [8.821, 1.847, 9.554], [8.631, 1.733, 12.138], [7.203, 5.984, 11.8], [8.635, 9.769, 9.826], [5.274, 2.252, 14.555], [9.425, 3.956, 11.453], [5.392, 9.172, 10.601], [5.848, 6.997, 9.015], [1.526, 3.075, 7.119], [8.261, 9.441, 5.387], [6.745, 9.262, 14.366], [1.726, 1.472, 7.053], [0.557, 2.152, 10.712], [9.662, 9.132, 10.896], [8.939, 3.014, 6.034], [4.393, 4.19, 7.061], [9.164, 0.213, 7.511], [5.529, 4.785, 6.002], [4.133, 0.95, 12.69], [5.599, 0.946, 6.216], [9.341, 0.075, 5.893], [8.473, 8.185, 11.58], [7.541, 5.536, 7.572], [2.897, 3.779, 6.455], [2.988, 2.772, 10.998], [0.413, 10.182, 5.631], [8.28, 0.438, 8.831], [0.522, 8.559, 10.175], [4.138, 5.215, 8.293], [7.196, 8.347, 6.02], [1.381, 4.684, 10.954], [5.439, 10.166, 14.78], [10.052, 10.09, 12.135], [8.976, 0.417, 13.048], [1.924, 8.792, 9.298], [6.005, 8.073, 13.445], [1.435, 9.415, 7.871], [3.192, 10.084, 5.983], [8.231, 4.339, 5.33], [7.568, 10.205, 13.265], [5.116, 2.912, 7.756], [6.744, 0.899, 8.546], [8.516, 6.602, 9.618], [7.1, 5.345, 6.012], [7.702, 2.66, 7.057], [7.386, 6.855, 8.516], [4.803, 1.187, 10.227], [7.171, 6.848, 5.332], [1.67, 3.243, 10.237], [4.239, 6.496, 9.295], [4.382, 2.06, 11.506], [5.248, 3.298, 11.963], [4.418, 10.19, 9.818], [9.465, 2.393, 10.909], [4.451, 0.842, 14.293], [1.708, 10.411, 6.615], [7.702, 8.119, 7.549], [9.097, 1.572, 5.242], [9.359, 2.346, 15.216], [0.914, 4.972, 13.447], [4.488, 10.1, 8.212], [6.295, 1.896, 7.354], [2.847, 9.825, 10.15], [9.701, 0.969, 14.382], [5.653, 8.899, 6.037], [4.717, 10.113, 6.603], [10.487, 3.394, 6.544], [4.338, 6.392, 10.947], [0.185, 4.898, 12.032], [2.934, 7.481, 9.017], [4.694, 5.947, 23.758], [2.115, 6.268, 15.856], [10.361, 2.481, 18.409], [6.133, 9.45, 22.231], [7.62, 4.079, 19.619], [0.072, 2.637, 16.254], [9.986, 5.733, 16.623], [7.744, 0.534, 19.618], [2.425, 4.137, 19.626], [4.354, 3.044, 16.58], [6.582, 3.896, 17.995], [4.167, 4.427, 18.859], [2.252, 5.949, 23.707], [0.882, 2.449, 22.226], [9.944, 9.448, 23.758], [5.018, 0.7, 21.94], [1.39, 5.92, 20.053], [2.476, 2.002, 16.516], [1.018, 2.483, 20.087], [10.267, 7.699, 21.943], [0.816, 4.683, 15.497], [5.019, 7.698, 21.944], [1.598, 3.702, 17.805], [10.268, 4.2, 21.942], [4.525, 8.992, 17.991], [2.252, 2.449, 23.699], [1.058, 9.503, 20.12], [8.798, 4.197, 23.335], [6.135, 2.448, 22.236], [5.036, 2.562, 18.534], [9.944, 5.948, 23.758], [2.102, 7.795, 19.578], [3.835, 0.826, 17.867], [5.018, 4.197, 21.944], [2.294, 0.696, 21.744], [5.269, 4.564, 14.917], [0.883, 5.95, 22.232], [2.252, 9.452, 23.704], [3.546, 4.196, 23.332], [7.503, 2.451, 23.714], [7.546, 4.194, 21.751], [8.834, 2.312, 19.762], [7.394, 7.798, 19.55], [5.861, 7.577, 11.611], [7.546, 0.704, 21.751], [6.237, 8.009, 17.929], [7.545, 7.698, 21.75], [4.693, 9.448, 23.755], [3.546, 0.697, 23.329], [8.715, 9.34, 19.309], [6.132, 5.947, 22.234], [1.451, 7.88, 17.566], [3.547, 7.697, 23.333], [7.503, 9.452, 23.704], [6.295, 9.555, 20.102], [2.296, 4.2, 21.745], [6.698, 5.903, 20.088], [8.797, 7.698, 23.334], [9.946, 2.447, 23.755], [10.267, 0.698, 21.94], [9.386, 4.447, 18.528], [3.528, 2.312, 19.915], [4.693, 2.446, 23.758], [6.33, 2.416, 20.132], [1.244, 0.989, 17.907], [2.405, 0.639, 19.583], [7.503, 5.95, 23.706], [3.501, 9.478, 19.639], [3.537, 8.14, 16.428], [2.295, 7.698, 21.749], [0.883, 9.449, 22.23], [8.798, 0.698, 23.334], [3.828, 7.244, 18.79], [7.73, 8.837, 15.504], [4.967, 3.328, 15.372], [9.323, 3.726, 14.421], [7.791, 1.349, 17.078], [8.816, 6.761, 18.415], [2.354, 7.421, 16.597], [7.119, 3.815, 13.297], [9.417, 5.678, 17.841], [3.075, 0.754, 15.108], [3.41, 4.649, 13.133], [7.874, 2.054, 15.896], [5.138, 5.812, 17.196], [2.316, 3.439, 15.065], [8.97, 0.923, 17.659], [9.596, 8.803, 17.063], [9.999, 6.328, 11.848], [6.662, 1.074, 17.815]]}, "structure_after_r2SCAN": {"cell_angstrom": [10.5, 10.5, 29.0], "elements": "Si O O O O O O O O O Si O Si O O Si Si Si O O O O Si O O O O O Si O O Si O O O Si Si O O O O O O O O Si O Si O O Si Si Si O Si Si Si Si O O Si O O Si O O O Si O O Si O O O Hf Hf Hf O O Hf Hf O O O O Hf O O O Hf O O Hf O O O Hf O O Hf Hf Hf O Hf O O O O Hf O Hf O O O Hf Hf O O O O Hf O Hf O Hf O O O O Hf O O O O O O O Hf O O O O Hf Hf O O B O B O B Sr B O Sr O Sr O O Sr O O", "tags": "101111111000101100001001001001001111110001001000101111111000110011000111211211111111222211121212121221211221222221112122212122121222112111211222111111111111111111", "positions_angstrom": [[8.566, 6.511, 11.202], [1.604, 3.578, 8.652], [8.785, 1.858, 9.532], [8.593, 1.587, 12.097], [7.204, 5.884, 11.752], [8.648, 9.765, 9.82], [5.135, 2.069, 14.58], [9.375, 3.871, 11.477], [5.379, 9.109, 10.591], [5.848, 6.997, 9.015], [1.526, 3.075, 7.119], [8.261, 9.441, 5.387], [6.685, 9.128, 14.339], [1.726, 1.472, 7.053], [0.509, 2.083, 10.681], [9.649, 9.063, 10.873], [8.939, 3.014, 6.034], [4.393, 4.19, 7.061], [9.164, 0.213, 7.511], [5.529, 4.785, 6.002], [4.011, 0.845, 12.674], [5.599, 0.946, 6.216], [9.341, 0.075, 5.893], [8.442, 8.096, 11.512], [7.541, 5.536, 7.572], [2.897, 3.779, 6.455], [2.955, 2.608, 10.876], [0.413, 10.182, 5.631], [8.28, 0.438, 8.831], [0.519, 8.517, 10.15], [4.138, 5.215, 8.293], [7.196, 8.347, 6.02], [1.366, 4.565, 11.048], [5.345, 9.991, 14.69], [10.019, 9.958, 12.156], [8.893, 0.274, 13.023], [1.928, 8.784, 9.298], [5.991, 7.89, 13.44], [1.435, 9.415, 7.871], [3.192, 10.084, 5.983], [8.231, 4.339, 5.33], [7.481, 10.045, 13.189], [5.116, 2.912, 7.756], [6.744, 0.899, 8.546], [8.534, 6.548, 9.584], [7.1, 5.345, 6.012], [7.702, 2.66, 7.057], [7.386, 6.855, 8.516], [4.884, 1.134, 10.288], [7.171, 6.848, 5.332], [1.633, 3.171, 10.233], [4.236, 6.49, 9.299], [4.314, 1.987, 11.537], [5.085, 3.259, 12.073], [4.435, 10.167, 9.832], [9.424, 2.322, 10.921], [4.328, 0.665, 14.271], [1.708, 10.411, 6.615], [7.702, 8.119, 7.549], [9.097, 1.572, 5.242], [9.133, 2.122, 15.246], [0.744, 4.804, 13.544], [4.488, 10.1, 8.212], [6.295, 1.896, 7.354], [2.849, 9.825, 10.137], [9.558, 0.783, 14.392], [5.653, 8.899, 6.037], [4.717, 10.113, 6.603], [10.487, 3.394, 6.544], [4.346, 6.355, 10.93], [0.128, 4.787, 12.084], [2.939, 7.479, 9.011], [4.472, 5.615, 23.774], [2.007, 5.982, 15.886], [10.155, 2.175, 18.424], [5.91, 9.118, 22.247], [7.429, 3.748, 19.651], [-0.175, 2.407, 16.298], [9.803, 5.435, 16.68], [7.537, 0.223, 19.654], [2.226, 3.806, 19.654], [4.173, 2.719, 16.626], [6.413, 3.54, 18.02], [3.981, 4.088, 18.919], [2.03, 5.617, 23.722], [0.66, 2.117, 22.242], [9.722, 9.117, 23.774], [4.796, 0.368, 21.956], [1.208, 5.592, 20.052], [2.317, 1.683, 16.537], [0.81, 2.159, 20.088], [10.044, 7.367, 21.959], [0.672, 4.421, 15.618], [4.797, 7.366, 21.96], [1.423, 3.4, 17.793], [10.046, 3.868, 21.958], [4.391, 8.718, 18.089], [2.03, 2.117, 23.715], [0.844, 9.17, 20.109], [8.576, 3.865, 23.351], [5.913, 2.117, 22.252], [4.837, 2.222, 18.579], [9.722, 5.616, 23.773], [1.932, 7.472, 19.614], [3.653, 0.474, 17.887], [4.796, 3.866, 21.959], [2.071, 0.364, 21.76], [5.109, 4.348, 15.082], [0.661, 5.618, 22.248], [2.03, 9.12, 23.72], [3.324, 3.864, 23.348], [7.281, 2.119, 23.73], [7.324, 3.862, 21.767], [8.636, 1.99, 19.774], [7.216, 7.483, 19.577], [5.884, 7.508, 11.584], [7.323, 0.372, 21.767], [6.104, 7.714, 17.929], [7.323, 7.366, 21.766], [4.471, 9.116, 23.771], [3.324, 0.365, 23.345], [8.525, 9.046, 19.384], [5.91, 5.615, 22.249], [1.32, 7.581, 17.588], [3.325, 7.365, 23.349], [7.28, 9.12, 23.72], [6.064, 9.232, 20.08], [2.074, 3.868, 21.761], [6.506, 5.583, 20.057], [8.575, 7.366, 23.35], [9.724, 2.115, 23.771], [10.044, 0.366, 21.956], [9.202, 4.159, 18.59], [3.316, 1.969, 19.926], [4.471, 2.114, 23.774], [6.131, 2.077, 20.15], [1.046, 0.688, 17.891], [2.183, 0.299, 19.605], [7.281, 5.618, 23.722], [3.298, 9.165, 19.709], [3.416, 7.872, 16.478], [2.073, 7.366, 21.765], [0.661, 9.117, 22.246], [8.576, 0.366, 23.35], [3.678, 6.956, 18.844], [7.679, 8.737, 15.479], [4.816, 3.081, 15.46], [9.091, 3.49, 14.438], [7.588, 1.026, 17.09], [8.683, 6.493, 18.475], [2.243, 7.146, 16.633], [6.951, 3.82, 13.4], [9.248, 5.39, 17.912], [2.958, 0.508, 15.082], [3.268, 4.557, 13.395], [7.67, 1.77, 15.928], [5.035, 5.518, 17.372], [2.132, 3.15, 15.102], [8.771, 0.606, 17.668], [9.489, 8.582, 17.165], [10.004, 6.242, 11.82], [6.459, 0.741, 17.821]]}, "run_times": ["melt and quench of 2 cells with the learned potential PET-MAD, 64 runs (162 atoms): 2,868 to 6,389 s each on 4 vCPUs (AMD EPYC).", "r²SCAN relaxation, 128 runs (162 atoms): 114 to 1,656 s each on 16 vCPUs (AMD EPYC, Intel Xeon).", "HSE06 single point, 4 runs (162 atoms): 556 to 766 s each on 16 vCPUs (AMD EPYC, Intel Xeon)."]}